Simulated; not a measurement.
{"formula": "Y2Zn5Ga3", "space_group": "Ibam", "property": "electric field gradients and quadrupole couplings", "method": {"name": "r²SCAN", "program": "dft", "known_error": "In our tests on 74 crystals, 83 quadrupole couplings of various elements lay typically 10% from the measured ones, and within 25% four times in five, though small ones can be far off."}, "notes": ["The gradients are for atoms at rest. Vzz is the tensor's principal value of largest size. A coupling is the size of eQVzz/h, for the isotope's tabulated quadrupole moment Q (Stone, IAEA, INDC(NDS)-0833, 2021). A site's number counts its element's sites in the structure's order."], "caution": "Some of these results are doubtful; see the notes after them.", "structure": {"cell": {"a": 10.583, "b": 11.599, "c": 5.807}, "sites": [["Y", "8j", 0.2476, 0.3756, 0], ["Zn", "4a", 0, 0, 0.25], ["Zn", "8g", 0, 0.2464, 0.25], ["Zn", "8j", 0.1337, 0.6278, 0], ["Ga", "4b", 0.5, 0, 0.25], ["Ga", "8j", 0.1404, 0.1252, 0]], "relaxed_in": "r²SCAN", "starting_structure": "a calculated one from the Alexandria database"}, "values": {"sites": {"Y": {"Vzz_1e21_V_per_m2": 4.12, "asymmetry": 0.08}, "Zn1": {"Vzz_1e21_V_per_m2": -2.09, "asymmetry": 0.21, "isotope": "67Zn", "quadrupole_coupling_size_MHz": 6.18, "highest_NQR_line_MHz": 1.84}, "Zn2": {"Vzz_1e21_V_per_m2": -2.52, "asymmetry": 0.34, "isotope": "67Zn", "quadrupole_coupling_size_MHz": 7.42, "highest_NQR_line_MHz": 2.18}, "Zn3": {"Vzz_1e21_V_per_m2": -0.5, "asymmetry": 0.46, "isotope": "67Zn", "quadrupole_coupling_size_MHz": 1.47, "highest_NQR_line_MHz": 0.425}, "Ga1": {"Vzz_1e21_V_per_m2": -5.44, "asymmetry": 0.34, "Vzz_axis": "along a", "isotope": "69Ga", "quadrupole_coupling_size_MHz": 22.5, "highest_NQR_line_MHz": 11.5}, "Ga2": {"Vzz_1e21_V_per_m2": 0.53, "asymmetry": 0.22, "Vzz_axis": "at 34° to its shortest bond (to Zn)", "isotope": "69Ga", "quadrupole_coupling_size_MHz": 2.18, "highest_NQR_line_MHz": 1.1}}}, "ground_state": {"method": "r²SCAN", "program": "dft", "energy_above_hull_meV_per_atom": 6, "magnetic_order": "none"}, "notes_on_the_results": {"notes": ["At Ga2, a coarser mesh of k-points changes the gradient by 15%.", "By Löwdin's projections, Ga1's p orbital along the axis of Vzz holds 1.12 electrons, and the two across it 0.96 each on average; Ga2's p orbital along the axis of Vzz holds 1.10 electrons, and the two across it 1.09 each on average. These counts move charge from anions to cations, so they compare only between sites with like neighbours, and to about 0.03 electron. In our tests an imbalance of under 0.2 electron followed the gradient poorly.", "At Y, Zn1, Zn2 and Zn3, a coarser mesh of k-points may change the gradient by up to a quarter, or by 0.04 × 10²¹ V/m² where it is small."]}, "run_times": {"this_property": ["r²SCAN single point with electric field gradients, 2 runs (20 atoms): 16 s (288 k-points) and 38 s (540 k-points) on 16 vCPUs (AMD EPYC).", "r²SCAN single point (20 atoms, 288 k-points): 31 s on 16 vCPUs (AMD EPYC).", "Together these used 23 vCPU-minutes."]}}